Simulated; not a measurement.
{"formula": "AgZnPO4", "space_group": "P2_1", "property": "point defect", "of": {"defect": "Cl on O's site", "site": ["O", "2a", 0.2301, 0.1745, 0.6821]}, "method": {"name": "r²SCAN supercell at one k-point, searched from several starting structures in PBEsol, corrected for its size, and set against HSE06's band edges", "program": "VASP 6.6.1, with our DFT code for the band edges and the permittivity, and pydefect 0.10.1 for the correction"}, "notes": ["Only the nearest neighbours are listed, so longer bonds may be left out.", "The remaining notes are on the crystal's structure and ground state.", "r²SCAN puts Cu's and Ag's filled d levels too high, so such a compound's gap is typically 0.8 to 1.5 eV too narrow, and can close."], "caution": "Some of these results are doubtful; see the notes after them.", "structure": {"cell": {"a": 5.009, "b": 8.322, "c": 8.889, "beta": 90.42}, "sites": [["Ag", "2a", 0.0392, 0, -0.0018], ["Ag", "2a", 0.459, 0.0055, 0.5073], ["Zn", "2a", 0.0555, 0.6927, 0.6689], ["Zn", "2a", 0.4785, 0.6879, 0.171], ["P", "2a", 0.0211, 0.3098, 0.6652], ["P", "2a", 0.4368, 0.2979, 0.1655], ["O", "2a", 0.1574, 0.7789, 0.474], ["O", "2a", 0.1641, 0.8195, 0.1967], ["O", "2a", 0.1734, 0.4703, 0.6519], ["O", "2a", 0.2301, 0.1745, 0.6821], ["O", "2a", 0.2565, 0.798, 0.8266], ["O", "2a", 0.3243, 0.2101, 0.3039], ["O", "2a", 0.3289, 0.4717, 0.163], ["O", "2a", 0.3403, 0.2139, 0.0199]], "relaxed_in": "r²SCAN", "starting_structure": "a calculated one from the Alexandria database"}, "values": {"stable_charges": null, "transition_levels": null, "formation_energy_with_fermi_level_at_valence_band_top_eV": null, "formation_energy_with_fermi_level_in_mid_gap_eV": null}, "ground_state": {"method": "r²SCAN", "program": "our DFT code", "energy_above_hull_meV_per_atom": 9, "magnetic_order": "none"}, "notes_on_the_results": {"notes": ["Charges from +1 to −1 were calculated, in a supercell of 56 atoms whose images lie 9.7 Å apart. There, at one mean-value k-point, away from Γ, VASP relaxed 13 defect structures with PBEsol, and then, with r²SCAN, the best at each charge that the defect held. A relaxation stops, often at its first step in the second functional, once it is predicted to gain under 4 meV more in the first or 8 meV in the second, and that gain is counted. One that runs out of steps may have up to 50 meV left. The size correction (after Kumagai and Oba) uses a static permittivity of 8.0 to 8.6 by axis. Of three sites it is on the one that is lowest at a charge of +1, by 0.16 and 0.23 eV in PBEsol. Its other charges were started only there, and on another site its levels may differ. Of the eight sites that O has, only three were calculated.", "The band edges are HSE06's, by our DFT code, 3.9 eV apart. Aligned by the mean electrostatic potential, HSE06's valence-band top lies 0.95 eV below r²SCAN's, and its conduction-band bottom 0.48 eV above r²SCAN's, whose gap is 2.46 eV with the supercell's settings. Unless it is said below, a deep level stays put while those edges move, so its depth changes by that edge's shift.", "The defect's levels aren't settled, since at a charge of −1 the whole cell rearranged. Started from the same rearrangement, the perfect supercell gains nothing that matters in PBEsol, so the rearrangement is the defect's own, and reaches too far for this cell.", "The study goes on without counting those runs of the defect, so none of the numbers below is settled. As the Fermi level rises through the gap, the defect's charge goes from +1 to −1. (+1/−1) lies 3.36 eV above the valence-band top and 0.53 eV below the conduction-band bottom. It takes more than one electron at once (negative U), and there the charge 0 lies 0.23 eV higher. A missing state could only deepen the donor level.", "At a charge of +1, it has 1 P at 2.11 Å, 1 Zn at 2.49 Å and 1 Ag at 2.65 Å, where O had 1 P at 1.54 Å, 1 Zn at 1.95 Å and 1 Ag at 2.39 Å, and lies 0.4 Å off the site. At a charge of −1, it has 1 Zn at 2.30 Å and 1 Ag at 2.41 Å, where O had 1 P at 1.54 Å, 1 Zn at 1.95 Å and 1 Ag at 2.39 Å (of which 1 P is now 2.93 Å away), and lies 1.2 Å off the site, and one O atom has moved 1.0 Å away from the defect's site.", "Formation energy, not settled: 2.42 eV with the Fermi level in mid-gap (0.47 eV at the valence-band top and 3.29 eV at the conduction-band bottom), with chemical potentials, counted from the elements at 0 K, of −1.28 eV for Cl and −1.04 eV for O, in equilibrium with elemental Ag, solid Ag₃PO₄ (structure by analogy), solid Zn₃(PO₄)₂ from the Materials Project, solid AgCl from the Materials Project and solid Zn₂P₂O₇ from the Materials Project. By these energies the crystal can't form from O₂ at 1000 K and 1 bar (−1.10 eV for O), so the growth that needs the least of that gas is taken, whether or not it is the best.", "At a charge of −1 the defect can capture a hole from the valence-band top, which frees 3.13 eV. Its luminescence isn't settled, since its levels aren't, so these numbers are only for information. The atoms then move, by 7.8 amu^½ Å in mass-weighted distance, and give 1.43 eV to phonons, so the emission peaks at 1.70 eV. Of that relaxation, 0.40 eV is the correction for the cell's size, mostly for the ions' polarisation beyond it. The motion and its forces are only those within the cell. By the forces that set off that motion, the phonons' mean energy is 48 meV, and so the Huang–Rhys factor is 30. That makes the band 0.62 eV wide at half its height in the cold, and 0.72 eV at 300 K. The two states' parabolas cross 0.50 eV up, which is the classical barrier to capture without light. Any error in HSE06's gap passes into these energies. This capture is at the level (0/−1), 3.13 eV above the valence-band top and 0.77 eV below the conduction-band bottom. That isn't among the levels above, since the state at a charge of 0 misses being stable by 0.23 eV where it comes nearest. In that state, with one unpaired electron and 39% of the atoms' spin on one P, it has 1 Zn at 2.28 Å, 1 Ag at 2.43 Å and 1 P at 2.68 Å, where O had 1 P at 1.54 Å, 1 Zn at 1.95 Å and 1 Ag at 2.39 Å, and lies 0.8 Å off the site.", "At a charge of −1 at least one starting structure didn't settle, or rearranged the whole cell, and is left out.", "These further numbers aren't settled. Another state at a charge of −1 isn't counted, since the whole cell rearranged. If it is counted, then by r²SCAN's own states, at +1, 0 and −1, (+1/−1) lies 1.10 eV below the conduction-band bottom.", "The remaining notes are on the crystal's structure and ground state.", "The crystal lies 9 meV per atom above another structure of this formula, a measured one (COD 2228075) in space group P2_1/c."], "on_the_method": {"known_error": "Twenty donors' levels were 0.15 eV from measured ones on average, but the seven deeper than 0.1 eV were 0.4 off and the worst 1.4; formation energies were 0.5 eV off for Schottky and Frenkel pairs, nearly all in halides, and a like calculation of neutral oxygen vacancies was 0.8 eV off."}}, "run_times": {"this_property": ["Our DFT code, r²SCAN single point (28 atoms, 24 k-points): 37 s on 4 vCPUs (Intel Xeon).", "Our DFT code, HSE06 single point with band energies (28 atoms, 45 k-points, bands at 4 k-points): 10 min on 16 vCPUs (Intel Xeon).", "Our DFT code, r²SCAN single point with band energies (28 atoms, 54 k-points, bands at 4 k-points): 16 s on 16 vCPUs (Intel Xeon).", "Our DFT code, r²SCAN DFPT Γ-point phonons, permittivity and Born charges with their ground state (28 atoms, 54 k-points, further k-points of its own for the field's response): 5.4 min on 16 vCPUs (Intel Xeon).", "pydefect, finite-size charge corrections, 14 runs: 2 s each on 4 vCPUs (Intel Xeon), summing to 28 s.", "Its runs, timed or not, include those on the perfect crystal, and any on an element, but not those behind its hull of competing phases."]}}